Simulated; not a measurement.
{"title": "On HfF₄(100) with one added HfF₄ unit, one Hf atom takes 4 OCH₃ in exchange for the surface's halide", "sort": "ligand exchange", "process": "A model of a step in thermal atomic layer etching. Materials and reagents are varied systematically, so this pair needn't be a known or workable etch.", "surface": "HfF₄(100) with one added HfF₄ unit. The reacting atom is the added Hf. As prepared it has 6 F as neighbours, of which 2 F are terminal. But the starting surface here is a rebuilt form that a search found, 0.09 eV below the prepared one in r²SCAN+rVV10, in which the Hf atom has 6 F as neighbours.", "notation": "Each energy is that of its equation's right side less the left, so it's negative where energy is released. What isn't in square brackets is a gas.", "series": [{"series": "On fluorides and fluorinated surfaces, a metal atom takes 4 OCH₃ in exchange for the surface's halide", "what_changes": "the surface", "here": "HfF₄(100) with one added HfF₄ unit"}, {"series": "On surfaces of HfF₄, a metal atom takes 4 OCH₃ in exchange for the surface's halide", "what_changes": "the face or the site", "here": "HfF₄(100) with one added HfF₄ unit"}, {"series": "On HfF₄(100) with one added HfF₄ unit, one Hf atom takes 4 of an anionic ligand in exchange for the surface's halide", "what_changes": "the ligand", "here": "OCH₃"}, {"series": "On HfF₄(100) with one added HfF₄ unit, one Hf atom takes one OCH₃ after another", "what_changes": "their number", "here": 4}, {"series": "On fluorides and fluorinated surfaces, a metal atom takes as many OCH₃ as its valence", "what_changes": "the surface", "here": "HfF₄(100) with one added HfF₄ unit"}], "method": {"slab": "The slab was cut from the crystal, at r²SCAN+rVV10's lattice, as a stoichiometric and nonpolar one whose ending the learned potential PET-MAD chose. Both its sides were relaxed in r²SCAN+rVV10 before its lowest atoms were held. One formula unit was then put on top, in the lowest place that the potential found, as a model of a rough surface. A search with that potential then led to a lower form of its top, which DFT confirmed and relaxed. For this record DFT relaxed all but the 54 held atoms of the slab's 165 (Hf₃₃F₁₃₂), in a periodic cell of 12.51 by 12.51 Å at 104° (1.52 nm²) that is 35 Å high.", "dft": "Plane-wave PAW DFT in our DFT code, with a cutoff of 570 eV (around which the plane waves fade out), the Γ point alone, Gaussian smearing of 0.02 eV and a dipole correction. Each gas is one molecule in a box, at the same cutoff. Structures were converged on r²SCAN+rVV10's own forces, to 0.03 eV/Å unless a doubt says otherwise, by our optimiser, in which a learned potential only chooses the next point. Each energy is then a single point with a search for lower electronic states, magnetic ones included. The values in HSE06-D3(BJ), rev-vdW-DF2, RPBE and ωB97M-V are such single points on r²SCAN+rVV10's structures, and not those methods' own minima or saddles. RPBE has no dispersion term, so can put a state that dispersion binds, as it does a large adsorbed molecule, far too high.", "search": "Each changed surface was searched with the potential PET-MAD-S 1.6, learned from r²SCAN without spin, with D3(BJ) added, in 480 to 576 relaxations from random starts, short hot dynamics, ligands placed anew and hops of anions. Only forms in which every ligand is whole and bonded to the reacting atom, and no other metal atom has moved by over 1.6 Å, were counted. Those counts include a deeper search, from new starts and with more moves of anions, for the surface with 3 OCH₃ on its Hf atom and 3 F fewer, the surface with 4 OCH₃ on its Hf atom and 4 F fewer and the surface without its Hf atom and 4 F. For the surface with 3 OCH₃ on its Hf atom and 3 F fewer, DFT also relaxed a form that was found from another start, or on the matching slab of Zr. For the surface with 4 OCH₃ on its Hf atom and 4 F fewer, DFT also relaxed a form that was found from another start, or on the matching slab of Zr. The vacancy was also searched without the limit on moves, which gained 0.1 eV at most. More starts were then made from these states' forms and their relatives' (with other ligands, or more or fewer, on this slab or a like one), and most were first relaxed and ranked with a second learned potential. Such a start led DFT to the given form of [the starting surface]. This record's counts and times leave out that ranking, and the starts that weren't kept. Molecules' shapes and spins were searched with the learned potential OrbMol-v2. DFT relaxed the lowest one or few of each, and its own lowest is given. A lower form may exist.", "crystal": "The bulk crystal is HfF₄ in the space group C2/c, relaxed in r²SCAN+rVV10, with a 3×3×4 mesh of k-points."}, "known_errors": ["This sort missed our check against the temperatures at which chlorosilanes and TiCl₄ begin to etch fluoride powders, which tests only an order. Over 17 cases, the energy of an atom's whole removal from one flat face in r²SCAN+rVV10 put 28 of 38 like pairs (74%) in the measured order, where the mark was 75% and chance gives 50%. Those cases rest on seven slabs, and no other ligand or sort of surface was tested.", "A search with twice the effort and another seed led DFT to a form of one of the changed surfaces over 0.1 eV lower in 11 of 46 repeated cases (by up to 1.33 eV). Those repeats were made without any deeper search. On halides, slabs with 1.5 to 2.1 times the atoms changed 12 cases' energies by 0.076 eV on average (2.1% of their mean size), and by at most 0.22. VASP, on the same structures and where it found the same total moments, changed 26 cases' energies by 0.035 eV on average (1.3% of their mean size), and by at most 0.18. A finer k-mesh changed 24 cases' energies by 0.007 eV on average (0.2% of their mean size), and by at most 0.08.", "With two or more ligands on the atom, one search alone can miss a far lower form. ", "Molecules and crystals passed our check of the changes between like cases, against measured or tabulated enthalpies, which include the vibrations that these energies lack. r²SCAN+rVV10's mean errors, with their shares of the enthalpies' mean size, were 0.17 eV (5%) for 19 sublimations of halides, 0.10 eV (9%) for 13 gaseous dimers and adducts, 0.31 eV (33%) for 9 gas reactions that each exchange two to four F for Cl (half of it from InF₃ alone) and 0.33 eV (35%) for 4 reactions that form gaseous acetylacetonates. In the first two groups its values mostly lie above the enthalpies. On r²SCAN+rVV10's structures the four shares were 4, 8, 50 and 52% in HSE06-D3(BJ); 11, 10, 39 and 46% in rev-vdW-DF2; 43, 42, 41 and 53% in RPBE; 4, 5, 35 and 24% in ωB97M-V.", "Energies are electronic ones, extrapolated to no smearing, with no zero-point, thermal or entropy terms and no spin–orbit coupling. They hold for this slab and coverage, and the slab's size wasn't varied for this case.", "These are differences between minima. No barrier was calculated, nor any decomposition of the ligands, and each gas is the one written molecule, though some would condense or form larger ones."], "values": [{"quantity": "energy to take up the last ligand from its acid", "definition": "[the surface with 3 OCH₃ on its Hf atom and 3 F fewer] + CH₃OH → [the surface with 4 OCH₃ on its Hf atom and 4 F fewer] + HF", "eV": {"r²SCAN+rVV10": 0.28, "HSE06-D3(BJ)": 0.24, "rev-vdW-DF2": 0.27, "RPBE": 0.48, "ωB97M-V": 0.25}, "agreement": "The 4 methods with dispersion agree on the sign, and span 0.04 eV, or 14% of r²SCAN+rVV10's value. RPBE, without dispersion, has the same sign as r²SCAN+rVV10."}, {"quantity": "energy for the atom to leave with its ligands", "definition": "[the surface with 4 OCH₃ on its Hf atom and 4 F fewer] → [the surface without its Hf atom and 4 F] + Hf(OCH₃)₄", "eV": {"r²SCAN+rVV10": 3.59, "HSE06-D3(BJ)": 3.17, "rev-vdW-DF2": 2.9, "RPBE": 0.7, "ωB97M-V": 3.62}, "agreement": "The 4 methods with dispersion agree on the sign, and span 0.72 eV, or 20% of r²SCAN+rVV10's value. RPBE, without dispersion, has the same sign as r²SCAN+rVV10."}, {"quantity": "energy for the atom to leave as its plain halide", "definition": "[the starting surface] → [the surface without its Hf atom and 4 F] + HfF₄", "eV": {"r²SCAN+rVV10": 2.21, "HSE06-D3(BJ)": 1.61, "rev-vdW-DF2": 1.27, "RPBE": -0.78, "ωB97M-V": 2.27}, "agreement": "The 4 methods with dispersion agree on the sign, and span 1.00 eV, or 45% of r²SCAN+rVV10's value. RPBE, without dispersion, has the opposite sign to r²SCAN+rVV10."}, {"quantity": "energy of the whole removal from this site", "definition": "[the starting surface] + 4 CH₃OH → [the surface without its Hf atom and 4 F] + Hf(OCH₃)₄ + 4 HF", "eV": {"r²SCAN+rVV10": 4.09, "HSE06-D3(BJ)": 3.31, "rev-vdW-DF2": 3.04, "RPBE": 1.32, "ωB97M-V": 4.05}, "agreement": "The 4 methods with dispersion agree on the sign, and span 1.05 eV, or 26% of r²SCAN+rVV10's value. RPBE, without dispersion, has the same sign as r²SCAN+rVV10."}, {"quantity": "energy of the whole removal from the bulk crystal", "definition": "[one Hf atom's share of the bulk crystal] + 4 CH₃OH → Hf(OCH₃)₄ + 4 HF", "eV": {"r²SCAN+rVV10": 4.61, "HSE06-D3(BJ)": 4.08, "rev-vdW-DF2": 3.75, "RPBE": 2.59, "ωB97M-V": 4.55}, "agreement": "The 4 methods with dispersion agree on the sign, and span 0.86 eV, or 19% of r²SCAN+rVV10's value. RPBE, without dispersion, has the same sign as r²SCAN+rVV10."}, {"quantity": "energy to take up the last ligand from another reagent", "definition": "[the surface with 3 OCH₃ on its Hf atom and 3 F fewer] + Si(CH₃)₃(OCH₃) → [the surface with 4 OCH₃ on its Hf atom and 4 F fewer] + SiF(CH₃)₃", "eV": {"r²SCAN+rVV10": -0.27, "HSE06-D3(BJ)": -0.27, "rev-vdW-DF2": -0.24, "RPBE": -0.13, "ωB97M-V": -0.27}, "agreement": "The 4 methods with dispersion agree on the sign, and span 0.03 eV, or 11% of r²SCAN+rVV10's value. RPBE, without dispersion, has the same sign as r²SCAN+rVV10."}, {"quantity": "energy of the whole removal from this site by that reagent", "definition": "[the starting surface] + 4 Si(CH₃)₃(OCH₃) → [the surface without its Hf atom and 4 F] + Hf(OCH₃)₄ + 4 SiF(CH₃)₃", "eV": {"r²SCAN+rVV10": 1.91, "HSE06-D3(BJ)": 1.28, "rev-vdW-DF2": 1.03, "RPBE": -1.14, "ωB97M-V": 1.98}, "agreement": "The 4 methods with dispersion agree on the sign, and span 0.95 eV, or 50% of r²SCAN+rVV10's value. RPBE, without dispersion, has the opposite sign to r²SCAN+rVV10."}], "notes": ["HSE06-D3(BJ), rev-vdW-DF2 and above all RPBE put the prepared surface below the rebuilt one, which shifts their values wherever only one side is rebuilt.", "With 3 OCH₃, the Hf atom has moved 2.9 Å from its place in the rebuilt surface.", "With 4 OCH₃, the Hf atom has moved 2.9 Å from its place in the rebuilt surface."], "states": {"about": "All of these are r²SCAN+rVV10's, unless a key names another method. An atom's number is its place in the cell, and a bonded neighbour is any atom within about 1.3 times the sum of the covalent radii. A slab's gap and edges are those of the whole thin slab at its k-points, surface states and underside included, so they aren't the material's own. Where a molecule has no bound empty level, its LUMO is a state of its box. The dipole is the whole cell's, and is positive where its positive end is on top. Numbers differ from state to state. Positions are those of the reacting atom, its ligands and their bonded neighbours, or of the atoms around a vacancy, with the vacuum along +z.", "each": [{"state": "the starting surface", "formula": "Hf₃₃F₁₃₂", "other_starts_relaxed_by_dft_lie_higher_by_eV": [0.09], "bonded_neighbours_Å": {"Hf161": "F165 1.88, F150 1.98, F163 2.03, F162 2.05, F144 2.06, F164 2.07"}, "bonds_that_tie_it_to_the_surface_Å": {"Hf161": [1.98, 2.03, 2.05, 2.06, 2.07]}, "bader_charges_e": {"Hf161": 2.91}, "gap_eV": {"r²SCAN+rVV10": 5.83, "HSE06-D3(BJ)": 7.43}, "band_edges_from_the_vacuum_eV": {"r²SCAN+rVV10": {"highest_filled": -10.15, "lowest_empty": -4.32}, "HSE06-D3(BJ)": {"highest_filled": -11.32, "lowest_empty": -3.89}}, "dipole_e_Å": 0.37, "positions_Å": "F144 2.66 -0.51 17.29; F150 2.11 -2.61 18.68; Hf161 2.89 -0.89 19.29; F162 3.44 1.08 19.09; F163 0.98 -0.21 19.30; F164 4.79 -1.47 18.71; F165 3.14 -1.11 21.14"}, {"state": "the surface with 3 OCH₃ on its Hf atom and 3 F fewer", "formula": "Hf₃₃C₃H₉O₃F₁₂₉", "other_starts_relaxed_by_dft_lie_higher_by_eV": [0.09, 0.21, 0.23, 0.28, 0.32, 0.33, 0.33], "bonded_neighbours_Å": {"Hf160": "O163 1.87, O168 2.11, O173 2.11, F134 1.89, F140 2.16, F149 2.29"}, "bonds_that_tie_it_to_the_surface_Å": {"Hf160": [2.16, 2.29]}, "ligands'_bonds_to_metal_atoms_Å": ["OCH₃: O163–Hf160 1.87", "OCH₃: O168–Hf32 2.06, O168–Hf160 2.11", "OCH₃: O173–Hf29 2.07, O173–Hf160 2.11"], "rise_from_its_starting_place_Å": 0.44, "bader_charges_e": {"Hf160": 2.73, "O163": -1.21, "O168": -1.23, "O173": -1.23, "sum over the ligands": -1.74}, "gap_eV": {"r²SCAN+rVV10": 4.07, "HSE06-D3(BJ)": 5.3}, "dipole_e_Å": 0.7}, {"state": "the surface with 4 OCH₃ on its Hf atom and 4 F fewer", "formula": "Hf₃₃C₄H₁₂O₄F₁₂₈", "other_starts_relaxed_by_dft_lie_higher_by_eV": [0.2, 0.2, 0.26, 0.41, 0.43, 0.45, 0.47], "bonded_neighbours_Å": {"Hf159": "O162 1.88, O177 1.89, O167 2.12, O172 2.14, F134 2.19, F148 2.28"}, "bonds_that_tie_it_to_the_surface_Å": {"Hf159": [2.19, 2.28]}, "ligands'_bonds_to_metal_atoms_Å": ["OCH₃: O162–Hf159 1.88", "OCH₃: O167–Hf32 2.05, O167–Hf159 2.12", "OCH₃: O172–Hf29 2.06, O172–Hf159 2.14", "OCH₃: O177–Hf159 1.89"], "rise_from_its_starting_place_Å": 0.43, "bader_charges_e": {"Hf159": 2.69, "O162": -1.22, "O167": -1.23, "O172": -1.23, "O177": -1.22, "sum over the ligands": -2.35}, "gap_eV": {"r²SCAN+rVV10": 3.47, "HSE06-D3(BJ)": 4.69}, "band_edges_from_the_vacuum_eV": {"r²SCAN+rVV10": {"highest_filled": -7.07, "lowest_empty": -3.6}, "HSE06-D3(BJ)": {"highest_filled": -7.89, "lowest_empty": -3.2}}, "dipole_e_Å": 0.98, "positions_Å": "Hf29 5.88 -1.98 16.92; Hf32 2.12 -4.06 16.94; F134 5.43 -4.95 18.69; F148 4.05 -3.07 17.48; Hf159 4.27 -3.42 19.72; O162 3.37 -1.95 20.48; C163 2.71 -0.93 21.18; H164 1.63 -1.03 21.04; H165 3.02 0.04 20.80; H166 2.95 -1.01 22.25; O167 2.51 -4.30 18.94; C168 1.69 -5.00 19.92; H169 0.66 -5.01 19.59; H170 2.07 -6.01 20.04; H171 1.75 -4.45 20.86; O172 5.82 -2.15 18.96; C173 6.44 -1.27 19.95; H174 7.48 -1.12 19.67; H175 5.90 -0.33 19.97; H176 6.39 -1.76 20.92; O177 4.74 -4.38 21.28; C178 5.22 -5.53 21.94; H179 6.21 -5.34 22.35; H180 4.54 -5.79 22.76; H181 5.29 -6.37 21.24"}, {"state": "CH₃OH", "formula": "CH₄O", "bonded_neighbours_Å": {"H1": "O2 0.96"}, "bader_charges_e": {"H1": 0.56, "O2": -1.11}}, {"state": "HF", "formula": "HF", "bonded_neighbours_Å": {"H1": "F2 0.92"}, "bader_charges_e": {"H1": 0.72, "F2": -0.72}}, {"state": "the surface without its Hf atom and 4 F", "formula": "Hf₃₂F₁₂₈", "other_starts_relaxed_by_dft_lie_higher_by_eV": [0.29], "bonded_neighbours_Å": {"F144": "Hf24 1.88", "F149": "Hf32 1.87", "F160": "Hf29 1.87", "Hf24": "F144 1.88, F145 1.91, F123 2.11, F118 2.12, F132 2.16, F117 2.19, F133 2.23", "Hf25": "F143 1.87, F133 2.01, F119 2.02, F110 2.02, F124 2.04, F116 2.11", "Hf32": "F149 1.87, F111 2.06, F138 2.06, F135 2.07, F115 2.09, F140 2.13, F137 2.18", "Hf27": "8 F at 2.06 to 2.13"}, "gap_eV": {"r²SCAN+rVV10": 6.04, "HSE06-D3(BJ)": 7.61}, "dipole_e_Å": 0.0, "positions_Å": "Hf24 2.93 2.69 17.87; Hf25 -0.49 0.46 17.83; Hf27 2.47 -0.37 15.09; Hf32 2.19 -4.04 16.97; F144 3.65 1.93 19.43; F149 2.15 -3.84 18.83; F160 5.85 -2.02 18.85"}, {"state": "Hf(OCH₃)₄", "formula": "HfC₄H₁₂O₄", "bonded_neighbours_Å": {"Hf1": "O17 1.92, O12 1.92, O7 1.92, O2 1.92"}, "bader_charges_e": {"Hf1": 2.65, "O2": -1.27, "O7": -1.27, "O12": -1.27, "O17": -1.27}, "homo_lumo_gap_eV": {"r²SCAN+rVV10": 6.07, "HSE06-D3(BJ)": 6.58}, "positions_Å": "Hf1 8.80 9.54 8.82; O2 7.81 7.98 8.30; C3 7.09 6.85 7.92; H4 6.53 6.44 8.77; H5 6.38 7.09 7.12; H6 7.77 6.07 7.55; O7 10.66 9.26 8.47; C8 12.02 9.06 8.22; H9 12.61 9.24 9.12; H10 12.20 8.03 7.89; H11 12.37 9.74 7.44; O12 8.18 11.05 7.82; C13 7.74 12.15 7.10; H14 8.55 12.58 6.51; H15 6.93 11.87 6.42; H16 7.36 12.93 7.78; O17 8.54 9.86 10.69; C18 8.35 10.10 12.05; H19 9.30 10.14 12.58; H20 7.83 11.05 12.20; H21 7.74 9.30 12.50"}, {"state": "HfF₄", "formula": "HfF₄", "bonded_neighbours_Å": {"Hf1": "F5 1.89, F2 1.89, F4 1.89, F3 1.89"}, "bader_charges_e": {"Hf1": 2.78, "F5": -0.69}}, {"state": "Si(CH₃)₃(OCH₃)", "formula": "SiC₄H₁₂O", "bonded_neighbours_Å": {"Si1": "O14 1.65, C6 1.86, C10 1.87, C2 1.87"}, "bader_charges_e": {"Si1": 3.05, "C10": -0.73, "O14": -1.42}}, {"state": "SiF(CH₃)₃", "formula": "SiC₃H₉F", "bonded_neighbours_Å": {"Si1": "F2 1.61, C11 1.86, C3 1.86, C7 1.86"}, "bader_charges_e": {"Si1": 3.06, "F2": -0.88, "C11": -0.75}}]}, "run_times": ["r²SCAN+rVV10 relaxation in our DFT code, with the learned potential PET-MAD choosing the steps, 22 runs (160 to 181 atoms): 95 to 640 s each on 16 vCPUs (AMD EPYC, AMD EPYC 9755, Intel Xeon).", "r²SCAN+rVV10 single point in our DFT code, with a search for lower electronic states, 22 runs (160 to 181 atoms): 255 to 769 s each on 16 vCPUs (AMD EPYC, AMD EPYC 9755, Intel Xeon, Intel Xeon 6975P-C, Intel Xeon Platinum 8488C).", "search for low forms with the learned potential PET-MAD and D3(BJ), 11 runs (160 to 181 atoms): 2,885 to 6,063 s each on 16 vCPUs (AMD EPYC, Intel Xeon).", "search for low forms with the learned potential PET-MAD and D3(BJ) (165 atoms): 3,298 s on 32 vCPUs (AMD EPYC).", "rev-vdW-DF2 single point in our DFT code, with a search for lower electronic states, 5 runs (160 to 181 atoms): 109 to 202 s each on 16 vCPUs (AMD EPYC, AMD EPYC 9755, Intel Xeon).", "RPBE single point in our DFT code, with a search for lower electronic states, 5 runs (160 to 181 atoms): 76 to 244 s each on 16 vCPUs (AMD EPYC, AMD EPYC 9755).", "HSE06-D3(BJ) single point in our DFT code, with a search for lower electronic states, 3 runs (165 to 181 atoms): 26 to 37 s each on one H100.", "ωB97M-V single point in our DFT code, with a search for lower electronic states, 3 runs (165 to 181 atoms): 86 to 97 s each on one H100.", "search for a molecule's low forms with the learned potential OrbMol-v2, 6 runs (2 to 21 atoms): 9 to 42 s each on 8 vCPUs (AMD EPYC, Intel Xeon).", "r²SCAN+rVV10 relaxation of a molecule in our DFT code, with the learned potential OrbMol-v2 choosing the steps, 6 runs (2 to 21 atoms): 12 to 70 s each on 16 vCPUs (AMD EPYC).", "r²SCAN+rVV10 single point of a molecule in our DFT code, with a search for lower electronic states, 5 runs (2 to 18 atoms): 32 to 57 s each on 8 vCPUs (AMD EPYC).", "rev-vdW-DF2 single point of a molecule in our DFT code, with a search for lower electronic states, 5 runs (2 to 18 atoms): 18 to 36 s each on 8 vCPUs (AMD EPYC).", "RPBE single point of a molecule in our DFT code, with a search for lower electronic states, 5 runs (2 to 18 atoms): 9 to 18 s each on 8 vCPUs (AMD EPYC).", "HSE06-D3(BJ) single point of a molecule in our DFT code, with a search for lower electronic states, 3 runs (2 to 14 atoms): 19 to 38 s each on 8 vCPUs (AMD EPYC).", "ωB97M-V single point of a molecule in our DFT code, with a search for lower electronic states, 2 runs (2 to 6 atoms): 66 to 80 s each on 8 vCPUs (AMD EPYC).", "HSE06-D3(BJ) single point in our DFT code, with a search for lower electronic states, 2 runs (160 atoms): 26 to 27 s each on one H200.", "ωB97M-V single point in our DFT code, with a search for lower electronic states, 2 runs (160 atoms): 71 to 72 s each on one H200.", "r²SCAN+rVV10 single point of a molecule in our DFT code, with a search for lower electronic states (21 atoms): 75 s on 16 vCPUs (AMD EPYC).", "rev-vdW-DF2 single point of a molecule in our DFT code, with a search for lower electronic states (21 atoms): 28 s on 16 vCPUs (AMD EPYC).", "RPBE single point of a molecule in our DFT code, with a search for lower electronic states (21 atoms): 20 s on 16 vCPUs (AMD EPYC).", "HSE06-D3(BJ) single point of a molecule in our DFT code, with a search for lower electronic states, 3 runs (5 to 21 atoms): 10 to 11 s each on one H200.", "ωB97M-V single point of a molecule in our DFT code, with a search for lower electronic states, 3 runs (14 to 21 atoms): 18 to 30 s each on one H200.", "ωB97M-V single point of a molecule in our DFT code, with a search for lower electronic states (5 atoms): 17 s on one H100.", "a run of our DFT code that needed more memory (14 atoms): 55 s on 8 vCPUs (AMD EPYC).", "r²SCAN+rVV10 single point of the bulk crystal in our DFT code, with a search for lower electronic states (30 atoms): 32 s on 16 vCPUs (AMD EPYC).", "rev-vdW-DF2 single point of the bulk crystal in our DFT code, with a search for lower electronic states (30 atoms): 13 s on 16 vCPUs (AMD EPYC).", "RPBE single point of the bulk crystal in our DFT code, with a search for lower electronic states (30 atoms): 12 s on 16 vCPUs (AMD EPYC).", "HSE06-D3(BJ) single point of the bulk crystal in our DFT code, with a search for lower electronic states (30 atoms): 26 s on one H200.", "ωB97M-V single point of the bulk crystal in our DFT code, with a search for lower electronic states (30 atoms): 43 s on one H200."]}